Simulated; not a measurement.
{"formula": "SrLaGaO4", "space_group": "Cmcm", "property": "orbital make-up of the electronic states", "method": {"name": "r²SCAN, with Löwdin's projections of the states", "program": "our DFT code", "known_error": "In our tests on 61 crystals, our DFT code and VASP agreed within 0.05 eV on a centre and 1 point on a share nine times in ten, but another choice of orbitals often changes a share by 10 to 60% of itself, and typically moves a centre by 0.1 eV, or by 0.3 for an early metal's d and 0.7 for a metal's p."}, "notes": ["Our DFT code projects the states on free atoms' orbitals, made orthogonal by Löwdin's method, and our own script averages over energy, so counts and shares are approximate.", "A shell's centre is the mean energy of the middle 80% of its filled states, over all its element's atoms, and its marks are the means around their 10% and 90% points. Its count includes its share of the bonds, so a formally empty shell has one too.", "What a shell has below the lowest energy that is counted, as in the 2s bands of N, O and F, is left out, so its count can be short.", "Energies are from the valence-band top, and states are counted down to −12 eV, or −17 for Ga 4s. A shell may have gaps between its marks, so its centre is a mean and needn't be a level. Weight in a distant band can pull a mark far out, and the centre too.", "The shares of the highest filled and the lowest empty state are means over any states that are degenerate with them. Those within 0.3 eV can differ, since a flatter band nearby can outweigh that state.", "The rest of the states lies in shells that aren't named, such as most elements' outer s, or in no orbital, as between the atoms. Most metals' empty p shells aren't projected on, so their neighbours' counts and shares take in part of that weight.", "The empty d shell of Sr is projected on for the shares, and not for the counts.", "The d shells of Sr and La are wide enough to take in part of the neighbours' states, so their weight in the filled states can be too high.", "The f shell of La is empty in the free atom, so its count is mixed in from other states, and its weight in the filled states depends much on the projection.", "r²SCAN puts the empty f levels of La too low, so their share of the lowest empty states can be too high.", "The remaining notes are on the crystal's structure and ground state.", "The gap in r²SCAN is typically 20 to 30% too narrow, by our tests."], "caution": "The crystal's structure or ground state is in some doubt; see the notes after the results.", "values": {"filled_shells": {"La 5d": {"electrons_per_atom": 1.2, "centre_eV": -1.94, "lower_mark_eV": -3.6, "upper_mark_eV": -0.9}, "La 4f": {"electrons_per_atom": 0.2, "centre_eV": -1.18, "lower_mark_eV": -3.1, "upper_mark_eV": -0.3}, "Ga 4s": {"electrons_per_atom": 0.5, "centre_eV": -5.77, "lower_mark_eV": -8.5, "upper_mark_eV": -2.8}, "Ga 4p": {"electrons_per_atom": 0.7, "centre_eV": -3.3, "lower_mark_eV": -5.3, "upper_mark_eV": -1.5}, "O 2p": {"electrons_per_atom": 5.0, "centre_eV": -1.47, "lower_mark_eV": -3.9, "upper_mark_eV": -0.3}}, "shares_within_0.3_eV_of_the_valence_band_top_percent": {"O 2p": 93, "Sr 4d": 1, "La 5d": 1, "La 4f": 1, "the rest": 3}, "shares_within_0.3_eV_of_the_conduction_band_bottom_percent": {"La 5d": 50, "Sr 4d": 27, "La 4f": 18, "O 2p": 2, "the rest": 4}, "shares_of_the_highest_filled_state_percent": {"O 2p": 93, "Sr 4d": 1, "La 5d": 1, "the rest": 4}, "shares_of_the_lowest_empty_state_percent": {"La 5d": 54, "Sr 4d": 30, "La 4f": 12, "the rest": 4}}, "structure": {"cell": {"a": 5.436, "b": 12.63, "c": 5.438}, "sites": [["Sr", "4c", 0, 0.1059, 0.25], ["La", "4c", 0, 0.3897, 0.25], ["Ga", "4c", 0, 0.7553, 0.25], ["O", "4c", 0, 0.5774, 0.25], ["O", "4c", 0, 0.9127, 0.25], ["O", "8d", 0.25, 0.25, 0]], "relaxed_in": "r²SCAN", "starting_structure": "a calculated one from the Alexandria database"}, "ground_state": {"method": "r²SCAN", "program": "our DFT code", "energy_above_hull_meV_per_atom": 7, "magnetic_order": "none"}, "notes_on_the_results": {"notes": ["The remaining notes are on the crystal's structure and ground state.", "The crystal lies 7 meV per atom above another structure of this formula, one from the Materials Project in space group I4mm."]}, "run_times": {"this_property": ["Our DFT code, r²SCAN single point with density of states, 2 runs (14 atoms, 5×5×5 k-mesh, 1,210-point k-mesh for the density of states): 23 to 25 s each on 16 vCPUs (AMD EPYC).", "Of these, the runs added for the analysis of the shells (methods run: r²SCAN) used 6.7 vCPU-minutes.", "Of these, the runs added for the analysis of the band edges (methods run: r²SCAN) used 6.1 vCPU-minutes.", "A calculation may also rest on runs that weren't added for it."]}}